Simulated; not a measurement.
{"formula": "Sr3Pd3Ga8", "space_group": "C2/m", "property": "relaxed structure and formation energy", "method": {"name": "r²SCAN", "program": "dft", "known_error": "On alloys and other crystals with few anions or none in our tests, it missed measured formation enthalpies by 0.05 eV per atom and volumes by 1.5% on average. Its competing phases and elements may have used any of our builds. Put on one zero, their energies agreed within 0.13 meV per atom in nine of ten, but about one magnetic run in fifty ended in another state."}, "notes": ["A learned potential took the relaxation's first steps, and DFT finished it. No distortion of lower symmetry was looked for, except any that an order of spins or orbitals brings, so the crystal may be unstable against one.", "The hull is built from a list of measured and predicted phases of these elements, in the same method. Most of those were relaxed by a learned potential and then loosely by DFT, which in a few left the potential's cell as it was.", "In our tests the cohesive energies of 22 transition metals missed by 0.4 eV per atom on average, and a compound carries its elements' errors in proportion.", "The states at the Fermi level are averaged over about 0.1 eV.", "A label such as Sr1 counts that element's sites, in the structure's order.", "The formation energy is relative to fcc Sr (ferromagnetic in r²SCAN, unlike the real metal; the moments lower that metal by about 8 meV per Sr atom), fcc Pd (ferromagnetic in r²SCAN, unlike the real metal; the moments lower that metal by about 10 meV per Pd atom) and α-Ga.", "Our list of phases has no other structure of this formula, so none was compared."], "structure": {"cell": {"a": 16.056, "b": 4.476, "c": 9.231, "beta": 123.2}, "sites": [["Sr", "2a", 0, 0, 0], ["Sr", "4i", 0.2923, 0, 0.3045], ["Pd", "2c", 0, 0, 0.5], ["Pd", "4i", 0.3373, 0, 0.9972], ["Ga", "4i", 0.1357, 0, 0.421], ["Ga", "4i", 0.1413, 0, 0.8483], ["Ga", "4i", 0.3454, 0, 0.7182], ["Ga", "4i", 0.4946, 0, 0.3157]], "relaxed_in": "r²SCAN", "before_relaxation": {"source": "a calculated one from the Alexandria database", "space_group": "C2/m", "cell": {"a": 16.217, "b": 4.558, "c": 9.252, "beta": 123.26}, "sites": [["Sr", "2a", 0, 0, 0], ["Sr", "4i", 0.2913, 0, 0.3024], ["Pd", "2c", 0, 0, 0.5], ["Pd", "4i", 0.3392, 0, 0.9976], ["Ga", "4i", 0.1346, 0, 0.4207], ["Ga", "4i", 0.1419, 0, 0.8495], ["Ga", "4i", 0.3457, 0, 0.7181], ["Ga", "4i", 0.4945, 0, 0.3181]]}}, "values": {"formation_energy_eV_per_atom": -0.58, "energy_above_hull_meV_per_atom": 92, "cohesive_energy_eV_per_atom": 3.47, "band_gap_eV": 0.0, "states_at_fermi_level_per_eV_per_atom": 0.31, "unenhanced_sommerfeld_coefficient_mJ_per_K2_per_mol_of_atoms": 0.73, "density_g_per_cm3": 6.82, "volume_Å3_per_atom": 19.82, "magnetic_order": "none", "dimensions_of_bonding": 3, "is_polar": false, "nearest_neighbours_Å": {"Pd–Ga": 2.57, "Sr–Ga": 3.07}, "neighbours": {"Sr1": "12 Ga (4 at 3.25, 4 at 3.30 and 4 at 3.71 Å) and 4 Pd at 3.43 Å", "Sr2": "11 Ga at 3.07 to 3.53 Å and 3 Pd (2 at 3.28 and 1 at 3.29 Å)", "Pd1": "8 Ga (2 at 2.65, 2 at 2.74 and 4 at 2.78 Å) [distorted cube]", "Pd2": "5 Ga at 2.57 to 2.66 Å and 5 Sr (2 at 3.28, 1 at 3.29 and 2 at 3.43 Å)", "Ga1": "1 Pd at 2.65 Å, 5 Ga (2 at 2.68, 2 at 2.95 and 1 at 2.96 Å) and 4 Sr (2 at 3.09, 1 at 3.23 and 1 at 3.25 Å)", "Ga2": "4 Pd (2 at 2.57, 1 at 2.66 and 1 at 2.74 Å), 2 Ga at 2.91 Å and 4 Sr (2 at 3.13, 1 at 3.25 and 1 at 3.53 Å)", "Ga3": "1 Pd at 2.65 Å, 4 Ga (2 at 2.68, 1 at 2.75 and 1 at 2.96 Å) and 5 Sr (2 at 3.07, 2 at 3.30 and 1 at 3.43 Å)", "Ga4": "3 Pd (1 at 2.62 and 2 at 2.78 Å), 6 Ga (5 at 2.75 to 2.95 and 1 at 3.31 Å) and 4 Sr (1 at 3.19, 1 at 3.30 and 2 at 3.71 Å)"}, "shortest_distances_of_other_pairs_Å": {"Pd–Pd": 3.61, "Sr–Sr": 3.93}, "lowest_mixture_of_other_formulas": [{"formula": "SrPdGa3", "space_group": "Cmcm", "share_of_atoms": 0.714, "formation_energy_eV_per_atom": -0.659, "structure_is_from": "the Materials Project"}, {"formula": "SrGa2", "space_group": "P6/mmm", "share_of_atoms": 0.143, "formation_energy_eV_per_atom": -0.602, "structure_is_from": "the Materials Project"}, {"formula": "SrPd3Ga2", "space_group": "P6/mmm", "share_of_atoms": 0.143, "formation_energy_eV_per_atom": -0.812, "structure_is_from": "OQMD"}], "energy_above_that_mixture_meV_per_atom": 92}, "notes_on_the_results": {"notes": ["No moments survive from a start with parallel spins."]}, "run_times": {"relaxation_and_ground_state": ["The learned potential PET-MAD, first guess at the structure, which DFT may not use (14 atoms): 12 s on 4 vCPUs (Intel Xeon).", "r²SCAN single point, 2 runs (14 atoms): 74 s (135 k-points, light settings) and 88 s (40 k-points, spin-polarised) on 4 vCPUs (Intel Xeon).", "r²SCAN single point, 2 runs (14 atoms): 17 s (135 k-points, spin-polarised, light settings) and 23 s (324 k-points) on 16 vCPUs (Intel Xeon).", "r²SCAN relaxation (14 atoms, 135 k-points, 5 steps): 25 s on 16 vCPUs (Intel Xeon).", "r²SCAN single point with band energies (14 atoms, 189 k-points, bands at 214 k-points): 15 s on 16 vCPUs (AMD EPYC).", "Together these used 33 vCPU-minutes."]}}